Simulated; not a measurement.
{"formula": "NaCaMnBr5", "space_group": "C2/c", "property": "band gap", "method": {"name": "HSE06, without phonons or spin–orbit coupling", "program": "dft"}, "notes": ["Whether the gap is direct is judged in the zone of the magnetic cell, which is twice as large as the crystal's primitive cell and folds its bands.", "Excitations within a partly filled d shell can absorb light far below this gap.", "The remaining notes are on the crystal's structure and ground state.", "r²SCAN+U+rVV10 can choose the wrong magnetic order, or give one to a crystal that really has none."], "values": {"band_gap_eV": 4.97, "gap_type": "direct", "least_direct_gap_eV": 4.97, "sizes_of_the_largest_moments_within_atomic_spheres_μB": {"Mn": 4.43}}, "structure": {"cell": {"a": 9.115, "b": 12.092, "c": 10.091, "beta": 113.11}, "sites": [["Na", "4e", 0, 0.3515, 0.25], ["Ca", "4a", 0, 0, 0], ["Mn", "4e", 0, 0.6808, 0.25], ["Br", "4e", 0, 0.1054, 0.25], ["Br", "8f", 0.1506, 0.2011, 0.6429], ["Br", "8f", 0.1698, 0.4451, 0.9496]], "relaxed_in": "r²SCAN+U+rVV10 (U = 1.7 eV on Mn)", "starting_structure": "a calculated one from the Alexandria database"}, "ground_state": {"method": "r²SCAN+U+rVV10", "program": "dft", "energy_above_hull_meV_per_atom": 75, "band_gap_eV": 4.33, "magnetic_order": "antiferromagnetic"}, "notes_on_the_results": {"on_the_method": {"known_error": "We have no test on such salts of divalent manganese, and in our tests on ten ionic halides without moments, to which it gave 4 to 6 eV, HSE06 was 1.1 to 2.6 eV narrower than the measured band gap."}}, "run_times": {"this_property": ["HSE06 single point with band energies (32 atoms, 6 k-points, bands at 6 k-points, spin-polarised): 1.7 min on 32 vCPUs (Intel Xeon)."]}}